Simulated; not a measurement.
{"formula": "GaAlSb2", "space_group": "P-4m2", "property": "a dopant's or impurity's charge states, levels and formation energy", "of": {"defect": "Sn on Sb's site"}, "series": ["Guests on Sb's site in GaAlSb2 (P-4m2)", "Sn on Sb's site in different crystals"], "results": {"r²SCAN+rVV10": {"method": {"name": "r²SCAN+rVV10 supercell at one k-point, searched from several starting structures in PBEsol, corrected for its size, and set against HSE06's band edges, with the energies of the states that are stable or nearly so from a larger supercell of 96 atoms at four k-points", "program": "VASP 6.6.1 for the supercells and the alignment of the band edges, and our DFT code for the host's permittivities, gap in HSE06 and competing phases, with our own scripts for the search, the relaxations and the size correction", "known_error": "As it's run here, 23 levels of single acceptors were 0.20 eV from measured ones on average, or 48% of their mean depth, and mostly too deep. It gave no value for 1 more, which may be the harder ones. The tests of the method as it's run here weren't blind: the calculation, and our rules for which values count, were refined after results on those cases had been seen, though nothing was fitted to them. With earlier builds and no larger supercell, a blind test missed our pass mark on 15 acceptors, whose depths were 0.20 eV from measured ones on average (75% of the mean depth), and mostly too large. Formation energies were checked only for 8 interstitial 3d metals in Si, and were 0.43 eV (16%) from measured ones on average, and mostly too low.", "formation_energies": "They are VASP's, all raised by 0.03 eV, which is our DFT code's difference from it on single points at a charge of −1, each with its own elements. That is because VASP's PAW files here are lighter."}, "values": {"host_band_gap_in_HSE06_eV": 1.09, "stable_charges": [0, -1], "transition_levels": [{"charges": "0/-1", "above_valence_band_eV": 0.04, "below_conduction_band_eV": 1.06, "kind": "probably a shallow acceptor"}], "formation_energy_with_fermi_level_at_valence_band_top_eV": {"0": 0.97, "-1": 1.0}, "formation_energy_with_fermi_level_in_mid_gap_eV": 0.46, "growth_for_these_energies": {"favours_the_defect": "most", "chemical_potentials_from_elements_at_0_K_eV": {"Sn": 0.0, "Sb": -0.41}, "in_equilibrium_with": ["elemental Ga", "elemental Sn", "solid GaSb from the Materials Project"]}, "unpaired_electrons": {"0": 1, "-1": 0}}, "bader_charges": {"method": "Bader's partition of r²SCAN+rVV10's density in our DFT code, on VASP's structures and spins, in units of e. They are usually much smaller than formal charges.", "by_the_cell's_charge": {"0": {"guest": -0.94, "atom_that_it_replaces": -1.12, "nearest_neighbours": [{"element": "Ga", "count": 2, "mean_charge": 0.29, "in_the_perfect_crystal": 0.4}, {"element": "Al", "count": 2, "mean_charge": 1.76, "in_the_perfect_crystal": 1.84}]}, "−1": {"guest": -0.97, "atom_that_it_replaces": -1.12, "nearest_neighbours": [{"element": "Ga", "count": 2, "mean_charge": 0.28, "in_the_perfect_crystal": 0.4}, {"element": "Al", "count": 2, "mean_charge": 1.76, "in_the_perfect_crystal": 1.84}]}}}, "second_code": {"method": "Our DFT code repeated the stable states in r²SCAN+rVV10 as single points on VASP's structures and spins, with its own PAW files and its own energies of the elements. It then searched each for a lower electronic state, with the spin free and the atoms held. The structures, the band edges, any change in a larger supercell and any hydrogen-like estimate are taken from the first calculation, so those aren't checked.", "levels_above_valence_band": {"(0/−1)": {"VASP_eV": 0.04, "dft_eV": 0.04, "difference_as_percent_of_the_gap": 0.3}}, "formation_energy_from_the_elements_in_mid_gap": {"VASP_eV": 0.84, "dft_eV": 0.87, "difference_as_percent": 3.7}, "search_by_charge": {"0": "It found no state more than 0.05 eV lower.", "−1": "It found no state more than 0.05 eV lower."}}}, "HSE06": {"method": {"name": "HSE06 supercell at one k-point, with the atoms relaxed from where r²SCAN+rVV10 left them after a search in PBEsol, and corrected for its size, with r²SCAN+rVV10's changes of energy in a larger supercell of 96 atoms at four k-points", "program": "Our DFT code, after the semilocal runs in VASP 6.6.1, with our own scripts for the search, the relaxations and the size correction", "known_error": "As it's run here, 22 levels of single acceptors were 0.12 eV from measured ones on average, or 29% of their mean depth. It gave no value for 2 more, which may be the harder ones. The tests of the method as it's run here weren't blind: the calculation, and our rules for which values count, were refined after results on those cases had been seen, though nothing was fitted to them."}, "values": {"host_band_gap_eV": 1.09, "stable_charges": [0, -1], "transition_levels": [{"charges": "0/-1", "above_valence_band_eV": 0.11, "below_conduction_band_eV": 0.99, "doubt": "Its hole may be widely spread, which in so small a cell makes it too deep"}]}}, "DD-RSH-CAM": {"method": {"name": "DD-RSH-CAM supercell at one k-point, with the atoms relaxed from where r²SCAN+rVV10 left them after a search in PBEsol, and corrected for its size, with r²SCAN+rVV10's changes of energy in a larger supercell of 96 atoms at four k-points", "program": "Our DFT code, after the semilocal runs in VASP 6.6.1, with our own scripts for the search, the relaxations and the size correction", "known_error": "As it's run here, 20 levels of single acceptors were 0.53 eV from measured ones on average, or 122% of their mean depth, and mostly too deep. We count that as a miss. It gave no value for 4 more, which may be the harder ones. The tests of the method as it's run here weren't blind: the calculation, and our rules for which values count, were refined after results on those cases had been seen, though nothing was fitted to them."}, "values": {"host_band_gap_eV": 1.16, "stable_charges": [0, -1], "transition_levels": [{"charges": "0/-1", "above_valence_band_eV": 0.17, "below_conduction_band_eV": 0.99, "doubt": "Its hole may be widely spread, which in so small a cell makes it too deep"}]}}}, "agreement": "The functionals r²SCAN+rVV10, HSE06 and DD-RSH-CAM agree that this defect can turn negative (an acceptor level), and that it is stable at a charge of 0 and −1. A level counts here however deep it is, and needn't dope the crystal. The one level that can be compared is (0/−1): r²SCAN+rVV10, HSE06 and DD-RSH-CAM put it 4%, 10% and 15% of the way up their gaps, and differ by 11% of the gap. These results aren't independent: the hybrids start from r²SCAN+rVV10's structures and spins, or from each other's, and try no other charge, and r²SCAN+rVV10 takes HSE06's band edges.", "formation_energy_from_the_elements_in_mid_gap": {"about": "The guest comes from its element at 0 K, and any atom that it replaces returns to its own, so no compound limits their chemical potentials. The Fermi level is in the middle of HSE06's gap, and each method has its own lowest charge there. The elements have r²SCAN's structures and magnetic orders in each method, but for weak moments and moves worth under 0.05 eV, and any change that r²SCAN found in a larger supercell is added in each. Unless it's noted otherwise, the r²SCAN and rev-vdW-DF2 values are VASP's, shifted by our DFT code's difference from it on single points in r²SCAN. The HSE06 value comes from the same code and supercells as its levels, with no dispersion forces. The rev-vdW-DF2 value comes from single points in VASP on r²SCAN's structures and spins, at each charge within 0.5 eV of the lowest in r²SCAN. HSE06's and rev-vdW-DF2's formation energies haven't been checked against measurements.", "r²SCAN+rVV10": {"program": "VASP, shifted towards our DFT code", "charge": -1, "energy_eV": 0.87}, "HSE06": {"program": "our DFT code", "charge": -1, "energy_eV": 0.92, "by_charge_with_fermi_level_at_valence_band_top_eV": {"0": 1.36, "−1": 1.46}}, "rev-vdW-DF2": {"program": "VASP, shifted towards our DFT code", "charge": -1, "energy_eV": 0.69}, "agreement": {"on_the_sign": "they agree", "spread_eV": 0.23, "spread_as_percent_of_the_mean_size": 28}}, "explaining_quantities": {"about": "These are for the first supercell, and the charges that came out stable, except those whose energy is only an estimate. Each functional relaxes from the last one's structure, and stops once it's predicted to gain under 8 meV more (16 in r²SCAN, after its first step), so distances may be a few hundredths of an Å off its own minimum, or still the last one's. One k-point can split bonds that should be equal, by as much as 6% for a soft centre in a narrow gap, and so a splitting of that size doesn't show a real distortion. A guest's move off its site may be false too. Orbitals are Kohn–Sham ones at the supercell's one k-point, which misses the band edges, and count from that functional's own valence-band top with no correction for the cell's charge, so they aren't transition levels. The nearest atoms needn't all be bonded.", "host_band_edges_on_r²SCAN+rVV10's_structure_with_the_mean_potentials_aligned": {"r²SCAN+rVV10": {"valence_band_top_eV": 0.0, "conduction_band_bottom_eV": 0.73}, "HSE06": {"valence_band_top_eV": -0.23, "conduction_band_bottom_eV": 0.86}}, "host_static_permittivity_in_r²SCAN_principal_values": [13.6, 13.6, 13.6], "r²SCAN+rVV10": {"moments_and_shares": "within VASP's atomic spheres", "nearest_atoms_of_the_replaced_atom_Å": {"Ga": [2.65, 2.65], "Al": [2.66, 2.66]}, "by_charge": {"0": {"no_atom_moved_in_this_functional": true, "nearest_atoms_Å": {"Ga": [2.62, 2.62], "Al": [2.62, 2.62]}, "guest_off_its_site_Å": 0.05, "largest_move_of_a_host_atom_Å": 0.07, "the_cell's_moment_μB": 1, "moment_on_the_guest_μB": 0.06, "highest_filled_orbital": {"eV": -0.04, "percent_on_the_guest": 8}, "lowest_empty_orbital": {"eV": 0.07, "percent_on_the_guest": 10}}, "-1": {"no_atom_moved_in_this_functional": true, "nearest_atoms_Å": {"Ga": [2.59, 2.59], "Al": [2.63, 2.63]}, "guest_off_its_site_Å": 0.03, "largest_move_of_a_host_atom_Å": 0.08, "the_cell's_moment_μB": 0, "highest_filled_orbital": {"eV": -0.02, "percent_on_the_guest": 9}, "lowest_empty_orbital": {"eV": 1.5, "percent_on_the_guest": 1}}}}, "HSE06": {"moments_and_shares": "Hirshfeld's and Voronoi's, in our DFT code", "nearest_atoms_of_the_replaced_atom_Å": {"Ga": [2.65, 2.65], "Al": [2.66, 2.66]}, "by_charge": {"0": {"nearest_atoms_Å": {"Al": [2.62, 2.62], "Ga": [2.63, 2.64]}, "guest_off_its_site_Å": 0.06, "largest_move_of_a_host_atom_Å": 0.06, "the_cell's_moment_μB": 1, "moment_on_the_guest_μB": 0.1, "highest_filled_orbital": {"eV": -0.06, "percent_on_the_guest": 6}, "lowest_empty_orbital": {"eV": 0.24, "percent_on_the_guest": 9}}, "-1": {"no_atom_moved_in_this_functional": true, "nearest_atoms_Å": {"Ga": [2.59, 2.59], "Al": [2.62, 2.62]}, "guest_off_its_site_Å": 0.03, "largest_move_of_a_host_atom_Å": 0.08, "the_cell's_moment_μB": 0, "highest_filled_orbital": {"eV": -0.04, "percent_on_the_guest": 6}, "lowest_empty_orbital": {"eV": 1.87, "percent_on_the_guest": 1}}}}, "DD-RSH-CAM": {"moments_and_shares": "Hirshfeld's and Voronoi's, in our DFT code", "nearest_atoms_of_the_replaced_atom_Å": {"Al": [2.65, 2.65], "Ga": [2.66, 2.66]}, "by_charge": {"0": {"nearest_atoms_Å": {"Al": [2.62, 2.62], "Ga": [2.64, 2.64]}, "guest_off_its_site_Å": 0.06, "largest_move_of_a_host_atom_Å": 0.06, "the_cell's_moment_μB": 1, "moment_on_the_guest_μB": 0.1, "highest_filled_orbital": {"eV": -0.05, "percent_on_the_guest": 6}, "lowest_empty_orbital": {"eV": 0.34, "percent_on_the_guest": 9}}, "-1": {"no_atom_moved_in_this_functional": true, "nearest_atoms_Å": {"Ga": [2.6, 2.6], "Al": [2.62, 2.62]}, "guest_off_its_site_Å": 0.03, "largest_move_of_a_host_atom_Å": 0.08, "the_cell's_moment_μB": 0, "highest_filled_orbital": {"eV": -0.03, "percent_on_the_guest": 7}, "lowest_empty_orbital": {"eV": 1.86, "percent_on_the_guest": 1}}}}}, "structure": {"host": {"relaxed_in": "r²SCAN+rVV10", "relaxed_by": "our DFT code", "cell": {"a": 4.338, "c": 6.129}, "sites": [["Ga", "1a", 0, 0, 0], ["Al", "1c", 0.5, 0.5, 0.5], ["Sb", "2g", 0, 0.5, 0.2487]], "starting_structure": "an ordered model of a disordered alloy, made by putting other elements into a structure from the Materials Project or the Crystallography Open Database and relaxing it with the learned potential PET-OMat"}, "defect_in_r²SCAN+rVV10": {"supercell_vectors_Å": [[-4.338, -8.677, -6.129], [4.338, -8.677, 6.129], [-8.677, 4.338, 6.129]], "the_16_nearest_atoms_from_the_guest_by_charge_Å": {"0": [["Ga", 0.0, 2.1, -1.56], ["Ga", 0.0, -2.1, -1.56], ["Al", 2.16, 0.01, 1.48], ["Al", -2.17, 0.0, 1.47], ["Sb", 0.01, -4.31, -0.06], ["Sb", 2.18, -2.15, 3.04], ["Sb", -0.01, 4.32, -0.06], ["Sb", -2.19, -2.16, 3.04], ["Sb", -2.19, 2.17, 3.04], ["Sb", 2.19, 2.17, 3.04], ["Sb", 4.35, 0.01, -0.03], ["Sb", 2.16, -2.18, -3.09], ["Sb", 2.15, 2.18, -3.1], ["Sb", -4.36, 0.0, -0.05], ["Sb", -2.16, 2.18, -3.1], ["Sb", -2.16, -2.18, -3.1]], "-1": [["Ga", 0.0, -2.1, -1.51], ["Ga", -0.01, 2.11, -1.5], ["Al", 2.15, 0.01, 1.51], ["Al", -2.16, 0.01, 1.5], ["Sb", 0.01, -4.32, -0.05], ["Sb", 2.18, -2.16, 3.05], ["Sb", -2.19, -2.16, 3.05], ["Sb", -0.01, 4.33, -0.05], ["Sb", 2.19, 2.17, 3.05], ["Sb", -2.19, 2.17, 3.05], ["Sb", 2.16, -2.18, -3.07], ["Sb", 2.15, 2.18, -3.08], ["Sb", -2.15, 2.18, -3.08], ["Sb", 4.35, 0.01, -0.01], ["Sb", -2.15, -2.19, -3.08], ["Sb", -4.35, 0.0, -0.02]]}}}, "notes": {"on all the methods": ["Charges from +1 to −1 were calculated, in a supercell of 48 atoms whose images lie 11.5 Å apart. There, at one mean-value k-point, away from Γ, VASP relaxed 25 defect structures with PBEsol, and then, with r²SCAN+rVV10, the best at each charge that the defect held. A relaxation stops, often at its first step in the second functional, once it is predicted to gain under 4 meV more in the first or 8 meV in the second (16 after its first step), and that gain is counted. One that runs out of steps may have up to 50 meV left. The size correction (after Kumagai and Oba) uses a static permittivity of 13.6. Of the structures in PBEsol, 12 began from random distortions, at charges of +1, 0 and −1. Where PBEsol left other forms near the best there, the lowest few were relaxed in r²SCAN+rVV10 too. That stage found no clearly lower state that is counted.", "Only the nearest neighbours are listed, so longer bonds may be left out.", "Every value leaves out spin–orbit coupling, which in r²SCAN+rVV10 narrows the host's gap by 0.21 eV (28%).", "The host was relaxed with its symmetry kept. On a coarser k-mesh that both codes took, VASP's gap with the supercell's PAW files differs from our DFT code's in HSE06 by +0.032 eV (+2.9%), and in DD-RSH-CAM by +0.132 eV (+11.2%). The conduction-band bottom is set by our DFT code's gap, so depths below it from VASP's cells would change by as much against VASP's own.", "DD-RSH-CAM's share of exact exchange comes from the electronic permittivity in r²SCAN, and wasn't made self-consistent. Fitted to the screening in the random-phase approximation on r²SCAN's bands, its inverse range is 1.15 Å⁻¹.", "The search can still miss a lower structure. In 91 settled defects of a random sample, twelve further random starting structures at each charge that they held lowered the least energy at some Fermi level by over 0.1 eV in 11, in r²SCAN's first supercell. The median of those falls was 0.4 eV (17% of the gap), and the largest 1.9 eV. Counting unstable charges too, 27 of 424 states fell by over 0.1 eV. This record's values include no such further random structures.", "To scale any error here, 0.1 eV is 9.1% of this crystal's gap in HSE06. The tests and other runs of ours that the methods' notes cite mostly used earlier builds of the programs."], "on r²SCAN+rVV10": ["Aligned by the mean electrostatic potential, HSE06's valence-band top lies 0.23 eV below r²SCAN+rVV10's, and its conduction-band bottom 0.13 eV above r²SCAN+rVV10's, whose gap is 0.73 eV with the supercell's settings. Unless it is said below, a deep level stays put while those edges move, so its depth changes by that edge's shift.", "With r²SCAN+rVV10, VASP also relaxed the states that are stable or nearly so in a larger supercell, of 96 atoms whose images lie 15.0 Å apart, and corrected them likewise. That changed their energies by +0.14 eV at +1, +0.07 eV at 0 and 0.00 eV at −1. In that cell they and the perfect crystal were last relaxed with four k-points in place of one, which by itself changed their energies by up to 0.01 eV, except that a state with a trapped or a widely spread carrier kept one, and takes that change from a state without it. The results include those changes, while the structures are the first cell's. Any other charge takes the change of the nearest one that was repeated. Counting from the valence-band top, the first cell alone gave (0/−1) at 0.11 eV.", "At a charge of 0 the hole has a wide orbital made of the band's own states, so that hole's energy is counted from the valence-band top, and moves with it from r²SCAN to HSE06.", "At a charge of −1, it has 2 Ga at 2.59 Å and 2 Al at 2.63 Å, where Sb had 2 Ga at 2.65 Å and 2 Al at 2.66 Å. At a charge of 0, with one unpaired electron, it has 2 Ga at 2.62 Å and 2 Al at 2.62 Å, where Sb had 2 Ga at 2.65 Å and 2 Al at 2.66 Å.", "These energies put the crystal 4 meV per atom above its competing phases of other formulas, which is within the functional's error, so it is taken as level with them, which narrows the chemical potentials' range or fixes them.", "With the Fermi level at the valence-band top, the formation energy is 1.11 eV at a charge of +1. By these runs that charge is never stable, and in a larger cell the defect may not keep it.", "With the Fermi level less than 0.09 eV below the conduction-band bottom its energy is below zero, so it would form until it had pushed the Fermi level back.", "The level (0/−1) is probably shallow, since nearly all of its depth is the correction for the cell's size.", "The chemical potentials rest on energies at 0 K in r²SCAN+rVV10, by our DFT code, of the elements, the host and any competing phases, each relaxed within its symmetry and searched for lower magnetic states in small cells. Those phases were picked from lists of known and predicted crystals by earlier calculations and learned potentials' estimates, so one may have been missed. Unmeasured cells that seem to be only the host with a little of the guest weren't counted."], "on HSE06": ["Our DFT code then relaxed the perfect cell and four of the defect's structures in HSE06, on the same lattice but without dispersion forces. The perfect cell's atoms moved by up to 0.01 Å, which gained 0.00 eV, and the defect's structures were given the same moves beforehand. The valence-band top and the gap of 1.09 eV are HSE06's by our DFT code for the crystal's own cell, whose atoms were relaxed likewise, but on a k-mesh and with its symmetry kept. That hardly changed the gap.", "A carrier is widely spread in the hybrid. In so small a cell such a hole's exchange with itself and the size correction tend to make its level too deep, and it may really be shallow.", "At each structure's end our DFT code searched for a lower electronic state, with the net spin free. The atoms were held in that search, so it can miss a state that is lower only once they have moved. For the states that count it found none more than 0.03 eV lower.", "With r²SCAN+rVV10, VASP also relaxed the states that are stable or nearly so in a larger supercell, of 96 atoms whose images lie 15.0 Å apart, and corrected them likewise. That changed their energies by +0.14 eV at +1, +0.07 eV at 0 and 0.00 eV at −1. In that cell they and the perfect crystal were last relaxed with four k-points in place of one, which by itself changed their energies by up to 0.01 eV, except that a state with a trapped or a widely spread carrier kept one, and takes that change from a state without it. HSE06 wasn't run in that cell, and its energies at those charges are given the same changes. Any other charge takes the change of the nearest one that was repeated.", "As the Fermi level rises through the gap, the defect's charge goes from 0 to −1. (0/−1) lies 0.11 eV above the valence-band top and 0.99 eV below the conduction-band bottom. No positive state was found to be stable in the gap (though the crossing (+1/0) lies only 0.08 eV inside the valence band).", "Counting from the valence-band top, the study from r²SCAN+rVV10's energies, in the same gap, has (0/−1) at 0.04 eV.", "At a charge of −1, it has 2 Ga at 2.59 Å and 2 Al at 2.62 Å, where Sb had 2 Ga at 2.65 Å and 2 Al at 2.66 Å. At a charge of 0, with one unpaired electron and 37% of the atoms' spin on one Sn, three Sb and two Ga, it has 2 Al at 2.62 Å and 2 Ga at 2.64 Å, where Sb had 2 Ga at 2.65 Å and 2 Al at 2.66 Å.", "The defect's own relaxation in HSE06 gained 0.01 eV at +1, 0.01 eV at 0 and 0.00 eV at −1. At a charge of 0 a carrier has a wide orbital, which in so small a cell gains up to 0.09 eV too much by exchange with itself, so it may be bound that much less."], "on DD-RSH-CAM": ["Our DFT code then relaxed the perfect cell and four of the defect's structures in DD-RSH-CAM, on the same lattice but without dispersion forces. The perfect cell's atoms moved by up to 0.02 Å, which gained 0.02 eV, and the defect's structures were given the same moves beforehand. The valence-band top and the gap of 1.16 eV are DD-RSH-CAM's by our DFT code for the crystal's own cell, whose atoms were relaxed likewise, but on a k-mesh and with its symmetry kept. That narrowed the gap by 0.01 eV. DD-RSH-CAM's share of exact exchange falls from 100% at short range to 8% at long range, which is the inverse of the crystal's electronic permittivity, and is half way between at 0.4 Å.", "A carrier is widely spread in the hybrid. In so small a cell such a hole's exchange with itself and the size correction tend to make its level too deep, and it may really be shallow.", "At each structure's end our DFT code searched for a lower electronic state, with the net spin free. The atoms were held in that search, so it can miss a state that is lower only once they have moved. For the states that count it found none more than 0.03 eV lower.", "With r²SCAN+rVV10, VASP also relaxed the states that are stable or nearly so in a larger supercell, of 96 atoms whose images lie 15.0 Å apart, and corrected them likewise. That changed their energies by +0.14 eV at +1, +0.07 eV at 0 and 0.00 eV at −1. In that cell they and the perfect crystal were last relaxed with four k-points in place of one, which by itself changed their energies by up to 0.01 eV, except that a state with a trapped or a widely spread carrier kept one, and takes that change from a state without it. DD-RSH-CAM wasn't run in that cell, and its energies at those charges are given the same changes. Any other charge takes the change of the nearest one that was repeated.", "As the Fermi level rises through the gap, the defect's charge goes from 0 to −1. (0/−1) lies 0.17 eV above the valence-band top and 0.99 eV below the conduction-band bottom. No positive state was found to be stable in the gap (though the crossing (+1/0) lies only 0.02 eV inside the valence band).", "Counting from the valence-band top, the study from r²SCAN+rVV10's energies, in HSE06's gap of 1.1 eV, has (0/−1) at 0.04 eV. That puts (0/−1) 1.06 eV below HSE06's conduction-band bottom.", "At a charge of −1, it has 2 Ga at 2.60 Å and 2 Al at 2.62 Å, where Sb had 2 Al at 2.65 Å and 2 Ga at 2.66 Å. At a charge of 0, with one unpaired electron and 37% of the atoms' spin on one Sn, three Sb and two Ga, it has 2 Al at 2.62 Å and 2 Ga at 2.64 Å, where Sb had 2 Al at 2.65 Å and 2 Ga at 2.66 Å.", "The defect's own relaxation in DD-RSH-CAM gained 0.01 eV at +1, 0.01 eV at 0 and 0.00 eV at −1. At a charge of 0 a carrier has a wide orbital, which in so small a cell gains up to 0.14 eV too much by exchange with itself, so it may be bound that much less.", "The following capture's numbers are only for information, and aren't settled, since a carrier has a wide orbital, which so small a cell confines. At a charge of 0 the defect can capture an electron from the conduction-band bottom, which frees 0.99 eV. The atoms then move, by 1.0 amu^½ Å in mass-weighted distance, and give 0.06 eV to phonons, so the emission peaks at 0.93 eV. They relax too little within the cell for the phonons' energy to be told from noise, but by a classical estimate the band is 0.13 eV wide at half its height at 300 K. As it came, that energy is 28 meV, for a Huang–Rhys factor of 2.2, which is only for information. The two states' parabolas cross 3.5 eV up, which is the classical barrier to capture without light. Any error in DD-RSH-CAM's gap passes into these energies."]}, "run_times": ["HSE06 single point, with a search for lower states, in our DFT code (48 atoms): 128 s on 8 vCPUs (AMD EPYC).", "HSE06 relaxation, with a search for lower states, in our DFT code, 5 runs (48 atoms): 73 to 929 s each on 8 vCPUs (AMD EPYC, Intel Xeon).", "HSE06 band edges of the host in our DFT code (4 atoms): 7 s on 16 vCPUs (AMD EPYC).", "HSE06 relaxation of the host's own cell in our DFT code (4 atoms): 20 s on 8 vCPUs (Intel Xeon).", "HSE06 band edges of the host in our DFT code (4 atoms): 28 s on 8 vCPUs (Intel Xeon).", "DD-RSH-CAM single point, with a search for lower states, in our DFT code, 2 runs (48 atoms): 86 to 149 s each on 8 vCPUs (AMD EPYC).", "DD-RSH-CAM relaxation, with a search for lower states, in our DFT code, 5 runs (48 atoms): 109 to 733 s each on 8 vCPUs (AMD EPYC, Intel Xeon).", "DD-RSH-CAM band edges of the host in our DFT code (4 atoms): 7 s on 16 vCPUs (AMD EPYC).", "DD-RSH-CAM relaxation of the host's own cell in our DFT code (4 atoms): 11 s on 8 vCPUs (AMD EPYC).", "DD-RSH-CAM band edges of the host in our DFT code (4 atoms): 43 s on 8 vCPUs (Intel Xeon).", "HSE06 single point of a reference in our DFT code, 2 runs (2 atoms): 12 to 18 s each on 8 vCPUs (AMD EPYC).", "r²SCAN+rVV10 single point, with a search for lower states, in our DFT code, 3 runs (48 atoms): 40 to 60 s each on 8 vCPUs (AMD EPYC).", "r²SCAN+rVV10 single point of a reference in our DFT code, 2 runs (2 atoms): 5 to 7 s each on 8 vCPUs (Intel Xeon)."]}